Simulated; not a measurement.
{"material": "Mg₀.₃₇₅Zn₀.₆₂₅O/Mg₀.₁₈₇₅Zn₀.₈₁₂₅O on GaN(0001)", "family": "junctions of wurtzite nitrides and oxides", "design": {"substrate": "GaN", "face": "0001", "first": "Mg0.375Zn0.625O", "second": "Mg0.1875Zn0.8125O"}, "junction": "Mg₀.₃₇₅Zn₀.₆₂₅O/Mg₀.₁₈₇₅Zn₀.₈₁₂₅O on GaN(0001)", "substrate": "GaN", "face": "0001", "method": "VASP. Each layer is strained to the substrate's lattice and relaxed in r²SCAN+rVV10. Its band edges are HSE06's, plus the shift that spin–orbit coupling gives the valence edge in r²SCAN. A superlattice of the two, relaxed in r²SCAN, lines them up. An alloy's conduction edge is the centre of its lowest unfolded valley.", "check_against_measurements": {"summary": "Against ten measured wurtzite junctions, all with GaN or ZnO as one side, changes in the barrier for holes were worse than predicting none. That comes from ScAlN on GaN, which missed a second-hand value (Jin et al., 2020, as quoted by Lonergan et al., 2026) by 0.79 eV. Our DFT code gives the same barrier within 0.01, and the cause is unchecked. Scandium was left out of these rules after that was seen. The other nine missed by 0.07 on average, where their measured barriers average only 0.11 and none is over 0.25, so they miss the bar too. Of four barriers for electrons, two came out at about half the measured value, and one at over twice it. Larger barriers are unchecked, and the gaps weren't scored.", "properties": {"barrier for electrons": {"bar": "missed, with only four measured junctions against the six needed, which were 0.18 eV off on barriers that average 0.33", "least_change_taken_as_resolved": "0.35 eV"}, "barrier for holes": {"bar": "missed, with an error in a change of 0.25 eV, or 0.09 without one junction with scandium, where predicting no change has 0.17 and the bar is half of that", "least_change_taken_as_resolved": "0.35 eV"}}, "failed": {"barrier for holes, counting one junction with scandium, which was then left out of the family": "an error in a change of 0.25 eV, against a bar of 0.09 and 0.17 for predicting no change"}}, "limits": "The atoms are at rest and the interfaces abrupt. Each layer is taken as coherent and uniform, whether or not it could be grown so. This method's gaps are mostly too small, by up to about 0.3 eV in cubic III–V compounds, 0.5 in cubic II–VI ones and 0.9 in ZnO, so it can close a narrow gap that is really open. On this polar face the layers' polarisation gives them fields. The barriers are the steps at the interfaces, without those. An alloy's small cell can split its top valence bands without any strain, which lifts its valence edge. The small cell also mixes the valleys, so the conduction edge can lie 0.3 eV above the cell's lowest level, and is then uncertain by about 0.1. The line-up is the mean over two cuts of the alloy's cell, of which the first is shown.", "definition": "A barrier is the step in energy that a carrier meets in passing from the first layer into the second, as the mean of the superlattice's two interfaces. For electrons it is the second layer's conduction edge less the first's, and for holes the first layer's valence edge less the second's.", "barriers_eV": {"HSE06": {"electrons": -0.292, "holes": -0.185}, "HSE06 with spin–orbit coupling": {"electrons": -0.292, "holes": -0.196}}, "alignment_as_calculated": "of type I, with both carriers in the second layer, though its smaller barrier is near enough to zero for the method's error to change the type", "fields_along_0001_in_the_superlattices_layers_MV_per_cm": [0.7, -0.5], "first_layer": {"material": "Mg0.375Zn0.625O", "cell": "one special quasirandom structure of 32 atoms", "unstrained_a_by_Vegards_law_A": 3.231, "mean_strain_in_plane_percent": -1.52, "strain_along_growth_axis_percent": 1.01, "mean_tensile_stress_in_plane_GPa": -4.2, "mean_bond_lengths_A": {"Mg–O": 1.946, "Zn–O": 1.963}, "band_gap_eV": {"HSE06": 3.339, "HSE06 with spin–orbit coupling": 3.332}, "HSE06_valleys_above_conduction_edge_eV": {"Γ": [0.0], "U": [4.4, 4.39, 4.4], "M": [5.17, 5.17, 5.16], "K": [5.74]}, "r2SCAN_splitting_of_top_two_valence_bands_by_strain_and_the_cells_low_symmetry_eV": 0.034, "structure_before_relaxing": {"cell_A": [[6.364, 0.0, 0.0], [-3.182, 5.511, 0.0], [0.0, 0.0, 10.512]], "symbols": ["Mg", "O", "Zn", "O", "Zn", "O", "Mg", "O", "Zn", "O", "Mg", "O", "Zn", "O", "Zn", "O", "Zn", "O", "Zn", "O", "Zn", "O", "Mg", "O", "Zn", "O", "Zn", "O", "Mg", "O", "Mg", "O"], "positions_A": [[0.0, 1.837, 1.314], [0.0, 1.837, 3.285], [1.591, 0.919, 3.942], [1.591, 0.919, 0.657], [0.0, 1.837, 6.57], [0.0, 1.837, 8.541], [1.591, 0.919, 9.198], [1.591, 0.919, 5.913], [-1.591, 4.593, 1.314], [-1.591, 4.593, 3.285], [0.0, 3.674, 3.942], [0.0, 3.674, 0.657], [-1.591, 4.593, 6.57], [-1.591, 4.593, 8.541], [0.0, 3.674, 9.198], [0.0, 3.674, 5.913], [3.182, 1.837, 1.314], [3.182, 1.837, 3.285], [4.773, 0.919, 3.942], [4.773, 0.919, 0.657], [3.182, 1.837, 6.57], [3.182, 1.837, 8.541], [4.773, 0.919, 9.198], [4.773, 0.919, 5.913], [1.591, 4.593, 1.314], [1.591, 4.593, 3.285], [3.182, 3.674, 3.942], [3.182, 3.674, 0.657], [1.591, 4.593, 6.57], [1.591, 4.593, 8.541], [3.182, 3.674, 9.198], [3.182, 3.674, 5.913]]}, "structure_after_relaxing": {"cell_A": [[6.364, 0.0, 0.0], [-3.182, 5.511, 0.0], [0.0, 0.0, 10.521]], "symbols": ["Mg", "O", "Zn", "O", "Zn", "O", "Mg", "O", "Zn", "O", "Mg", "O", "Zn", "O", "Zn", "O", "Zn", "O", "Zn", "O", "Zn", "O", "Mg", "O", "Zn", "O", "Zn", "O", "Mg", "O", "Mg", "O"], "positions_A": [[0.001, 1.827, 1.315], [-0.002, 1.85, 3.269], [1.576, 0.919, 3.958], [1.581, 0.925, 0.627], [-0.008, 1.854, 6.597], [-0.002, 1.827, 8.566], [1.599, 0.917, 9.187], [1.587, 0.917, 5.928], [-1.592, 4.603, 1.315], [-1.587, 4.592, 3.284], [-0.01, 3.67, 3.943], [0.004, 3.663, 0.665], [-1.581, 4.576, 6.59], [-1.598, 4.593, 8.557], [0.012, 3.683, 9.208], [0.01, 3.679, 5.896], [3.182, 1.827, 1.316], [3.179, 1.834, 3.285], [4.784, 0.924, 3.959], [4.784, 0.923, 0.634], [3.188, 1.84, 6.591], [3.182, 1.836, 8.559], [4.763, 0.915, 9.196], [4.775, 0.909, 5.928], [1.595, 4.603, 1.33], [1.579, 4.59, 3.299], [3.184, 3.678, 3.952], [3.18, 3.673, 0.635], [1.585, 4.588, 6.576], [1.607, 4.6, 8.53], [3.18, 3.667, 9.195], [3.174, 3.679, 5.923]]}}, "second_layer": {"material": "Mg0.1875Zn0.8125O", "cell": "one special quasirandom structure of 32 atoms", "unstrained_a_by_Vegards_law_A": 3.229, "mean_strain_in_plane_percent": -1.46, "strain_along_growth_axis_percent": 1.24, "mean_tensile_stress_in_plane_GPa": -3.7, "mean_bond_lengths_A": {"Mg–O": 1.946, "Zn–O": 1.962}, "band_gap_eV": {"HSE06": 2.863, "HSE06 with spin–orbit coupling": 2.844}, "HSE06_valleys_above_conduction_edge_eV": {"Γ": [0.0], "U": [4.59, 4.57, 4.59], "M": [5.27, 5.27, 5.27], "K": [6.16]}, "r2SCAN_splitting_of_top_two_valence_bands_by_strain_and_the_cells_low_symmetry_eV": 0.03, "structure_before_relaxing": {"cell_A": [[6.364, 0.0, 0.0], [-3.182, 5.511, 0.0], [0.0, 0.0, 10.514]], "symbols": ["Mg", "O", "Zn", "O", "Zn", "O", "Zn", "O", "Zn", "O", "Zn", "O", "Zn", "O", "Zn", "O", "Mg", "O", "Zn", "O", "Zn", "O", "Zn", "O", "Zn", "O", "Mg", "O", "Zn", "O", "Zn", "O"], "positions_A": [[0.0, 1.837, 1.314], [0.0, 1.837, 3.286], [1.591, 0.919, 3.943], [1.591, 0.919, 0.657], [0.0, 1.837, 6.571], [0.0, 1.837, 8.543], [1.591, 0.919, 9.2], [1.591, 0.919, 5.914], [-1.591, 4.593, 1.314], [-1.591, 4.593, 3.286], [0.0, 3.674, 3.943], [0.0, 3.674, 0.657], [-1.591, 4.593, 6.571], [-1.591, 4.593, 8.543], [0.0, 3.674, 9.2], [0.0, 3.674, 5.914], [3.182, 1.837, 1.314], [3.182, 1.837, 3.286], [4.773, 0.919, 3.943], [4.773, 0.919, 0.657], [3.182, 1.837, 6.571], [3.182, 1.837, 8.543], [4.773, 0.919, 9.2], [4.773, 0.919, 5.914], [1.591, 4.593, 1.314], [1.591, 4.593, 3.286], [3.182, 3.674, 3.943], [3.182, 3.674, 0.657], [1.591, 4.593, 6.571], [1.591, 4.593, 8.543], [3.182, 3.674, 9.2], [3.182, 3.674, 5.914]]}, "structure_after_relaxing": {"cell_A": [[6.364, 0.0, 0.0], [-3.182, 5.511, 0.0], [0.0, 0.0, 10.551]], "symbols": ["Mg", "O", "Zn", "O", "Zn", "O", "Zn", "O", "Zn", "O", "Zn", "O", "Zn", "O", "Zn", "O", "Mg", "O", "Zn", "O", "Zn", "O", "Zn", "O", "Zn", "O", "Mg", "O", "Zn", "O", "Zn", "O"], "positions_A": [[0.0, 1.826, 1.315], [0.0, 1.836, 3.271], [1.6, 0.923, 3.959], [1.59, 0.927, 0.662], [-0.0, 1.838, 6.603], [-0.0, 1.837, 8.57], [1.59, 0.914, 9.25], [1.593, 0.92, 5.927], [-1.588, 4.599, 1.319], [-1.602, 4.59, 3.29], [0.0, 3.677, 3.952], [0.0, 3.659, 0.659], [-1.594, 4.591, 6.604], [-1.592, 4.592, 8.567], [-0.0, 3.678, 9.247], [-0.0, 3.675, 5.922], [3.182, 1.822, 1.315], [3.182, 1.854, 3.271], [4.764, 0.923, 3.959], [4.774, 0.928, 0.662], [3.182, 1.843, 6.613], [3.182, 1.838, 8.576], [4.774, 0.914, 9.25], [4.771, 0.92, 5.927], [1.588, 4.599, 1.319], [1.602, 4.59, 3.29], [3.182, 3.674, 3.962], [3.182, 3.658, 0.665], [1.594, 4.591, 6.604], [1.592, 4.592, 8.567], [3.182, 3.679, 9.253], [3.182, 3.674, 5.915]]}}, "superlattice_before_relaxing": {"cell_A": [[6.364, 0.0, 0.0], [-3.182, 5.511, 0.0], [0.0, 0.0, 31.608]], "symbols": ["Mg", "O", "Zn", "O", "Zn", "O", "Mg", "O", "Zn", "O", "Mg", "O", "Zn", "O", "Zn", "O", "Zn", "O", "Zn", "O", "Zn", "O", "Mg", "O", "Zn", "O", "Zn", "O", "Mg", "O", "Mg", "O", "Mg", "O", "Zn", "O", "Zn", "O", "Mg", "O", "Zn", "O", "Zn", "O", "Zn", "O", "Zn", "O", "Mg", "O", "Zn", "O", "Zn", "O", "Zn", "O", "Zn", "O", "Zn", "O", "Zn", "O", "Zn", "O", "Mg", "O", "Zn", "O", "Zn", "O", "Zn", "O", "Zn", "O", "Mg", "O", "Zn", "O", "Zn", "O", "Mg", "O", "Zn", "O", "Zn", "O", "Zn", "O", "Mg", "O", "Zn", "O", "Zn", "O", "Mg", "O"], "positions_A": [[0.001, 1.827, 1.315], [-0.002, 1.85, 3.269], [1.576, 0.919, 3.958], [1.581, 0.925, 0.627], [-0.008, 1.854, 6.597], [-0.002, 1.827, 8.566], [1.599, 0.917, 9.187], [1.587, 0.917, 5.928], [-1.592, 4.603, 1.315], [-1.587, 4.592, 3.284], [-0.01, 3.67, 3.943], [0.004, 3.663, 0.665], [-1.581, 4.576, 6.59], [-1.598, 4.593, 8.557], [0.012, 3.683, 9.208], [0.01, 3.679, 5.896], [3.182, 1.827, 1.316], [3.179, 1.834, 3.285], [4.784, 0.924, 3.959], [4.784, 0.923, 0.634], [3.188, 1.84, 6.591], [3.182, 1.836, 8.559], [4.763, 0.915, 9.196], [4.775, 0.909, 5.928], [1.595, 4.603, 1.33], [1.579, 4.59, 3.299], [3.184, 3.678, 3.952], [3.18, 3.673, 0.635], [1.585, 4.588, 6.576], [1.607, 4.6, 8.53], [3.18, 3.667, 9.195], [3.174, 3.679, 5.923], [0.001, 1.827, 11.836], [-0.002, 1.85, 13.789], [1.576, 0.919, 14.479], [1.581, 0.925, 11.147], [-1.592, 4.603, 11.836], [-1.587, 4.592, 13.805], [-0.01, 3.67, 14.464], [0.004, 3.663, 11.186], [3.182, 1.827, 11.837], [3.179, 1.834, 13.806], [4.784, 0.924, 14.48], [4.784, 0.923, 11.155], [1.595, 4.603, 11.851], [1.579, 4.59, 13.82], [3.184, 3.678, 14.472], [3.18, 3.673, 11.156], [0.0, 1.826, 17.096], [0.0, 1.836, 19.052], [1.6, 0.923, 19.741], [1.59, 0.927, 16.443], [-0.0, 1.838, 22.384], [-0.0, 1.837, 24.351], [1.59, 0.914, 25.032], [1.593, 0.92, 21.708], [-1.588, 4.599, 17.1], [-1.602, 4.59, 19.072], [0.0, 3.677, 19.733], [0.0, 3.659, 16.44], [-1.594, 4.591, 22.386], [-1.592, 4.592, 24.348], [-0.0, 3.678, 25.028], [-0.0, 3.675, 21.703], [3.182, 1.822, 17.096], [3.182, 1.854, 19.052], [4.764, 0.923, 19.741], [4.774, 0.928, 16.443], [3.182, 1.843, 22.395], [3.182, 1.838, 24.357], [4.774, 0.914, 25.032], [4.771, 0.92, 21.708], [1.588, 4.599, 17.1], [1.602, 4.59, 19.072], [3.182, 3.674, 19.743], [3.182, 3.658, 16.447], [1.594, 4.591, 22.386], [1.592, 4.592, 24.348], [3.182, 3.679, 25.034], [3.182, 3.674, 21.696], [0.0, 1.826, 27.647], [0.0, 1.836, 29.603], [1.6, 0.923, 30.292], [1.59, 0.927, 26.994], [-1.588, 4.599, 27.651], [-1.602, 4.59, 29.623], [0.0, 3.677, 30.284], [0.0, 3.659, 26.992], [3.182, 1.822, 27.647], [3.182, 1.854, 29.603], [4.764, 0.923, 30.292], [4.774, 0.928, 26.994], [1.588, 4.599, 27.651], [1.602, 4.59, 29.623], [3.182, 3.674, 30.294], [3.182, 3.658, 26.998]]}, "superlattice_after_relaxing": {"cell_A": [[6.364, 0.0, 0.0], [-3.182, 5.511, 0.0], [0.0, 0.0, 31.608]], "symbols": ["Mg", "O", "Zn", "O", "Zn", "O", "Mg", "O", "Zn", "O", "Mg", "O", "Zn", "O", "Zn", "O", "Zn", "O", "Zn", "O", "Zn", "O", "Mg", "O", "Zn", "O", "Zn", "O", "Mg", "O", "Mg", "O", "Mg", "O", "Zn", "O", "Zn", "O", "Mg", "O", "Zn", "O", "Zn", "O", "Zn", "O", "Zn", "O", "Mg", "O", "Zn", "O", "Zn", "O", "Zn", "O", "Zn", "O", "Zn", "O", "Zn", "O", "Zn", "O", "Mg", "O", "Zn", "O", "Zn", "O", "Zn", "O", "Zn", "O", "Mg", "O", "Zn", "O", "Zn", "O", "Mg", "O", "Zn", "O", "Zn", "O", "Zn", "O", "Mg", "O", "Zn", "O", "Zn", "O", "Mg", "O"], "positions_A": [[-0.001, 1.829, 1.307], [-0.005, 1.855, 3.259], [1.572, 0.922, 3.951], [1.582, 0.924, 0.649], [-0.009, 1.855, 6.598], [0.001, 1.822, 8.566], [1.603, 0.919, 9.19], [1.586, 0.921, 5.921], [-1.592, 4.594, 1.315], [-1.586, 4.591, 3.284], [-0.013, 3.67, 3.946], [0.0, 3.658, 0.661], [-1.584, 4.581, 6.591], [-1.6, 4.597, 8.558], [0.012, 3.682, 9.203], [0.01, 3.682, 5.897], [3.181, 1.836, 1.317], [3.178, 1.838, 3.284], [4.783, 0.925, 3.954], [4.78, 0.921, 0.653], [3.187, 1.842, 6.592], [3.184, 1.838, 8.56], [4.763, 0.915, 9.195], [4.774, 0.908, 5.924], [1.589, 4.593, 1.329], [1.572, 4.588, 3.299], [3.181, 3.682, 3.953], [3.178, 3.675, 0.632], [1.582, 4.59, 6.578], [1.609, 4.602, 8.529], [3.18, 3.668, 9.193], [3.169, 3.683, 5.924], [0.002, 1.828, 11.839], [0.001, 1.859, 13.792], [1.578, 0.917, 14.479], [1.579, 0.927, 11.147], [-1.591, 4.602, 11.835], [-1.58, 4.591, 13.804], [0.001, 3.682, 14.463], [0.003, 3.66, 11.179], [3.183, 1.828, 11.837], [3.183, 1.836, 13.805], [4.788, 0.918, 14.479], [4.788, 0.928, 11.15], [1.595, 4.604, 11.838], [1.583, 4.591, 13.805], [3.183, 3.685, 14.472], [3.183, 3.673, 11.148], [0.001, 1.828, 17.097], [0.001, 1.835, 19.051], [1.601, 0.921, 19.738], [1.589, 0.927, 16.445], [0.0, 1.838, 22.386], [-0.0, 1.837, 24.355], [1.59, 0.916, 25.038], [1.593, 0.92, 21.708], [-1.582, 4.592, 17.095], [-1.602, 4.587, 19.069], [0.001, 3.676, 19.736], [0.001, 3.651, 16.417], [-1.595, 4.592, 22.386], [-1.593, 4.593, 24.353], [-0.0, 3.678, 25.031], [0.0, 3.675, 21.708], [3.183, 1.818, 17.091], [3.183, 1.854, 19.046], [4.765, 0.921, 19.737], [4.777, 0.927, 16.445], [3.182, 1.844, 22.393], [3.182, 1.839, 24.361], [4.774, 0.916, 25.037], [4.771, 0.92, 21.708], [1.583, 4.592, 17.094], [1.603, 4.587, 19.069], [3.183, 3.671, 19.735], [3.183, 3.653, 16.443], [1.596, 4.591, 22.386], [1.592, 4.593, 24.353], [3.182, 3.679, 25.04], [3.182, 3.674, 21.69], [-0.0, 1.826, 27.653], [-0.001, 1.837, 29.61], [1.603, 0.92, 30.293], [1.589, 0.929, 27.003], [-1.588, 4.598, 27.655], [-1.602, 4.587, 29.628], [-0.0, 3.68, 30.295], [-0.0, 3.656, 26.998], [3.182, 1.818, 27.649], [3.182, 1.855, 29.602], [4.76, 0.92, 30.295], [4.775, 0.929, 27.003], [1.587, 4.599, 27.655], [1.6, 4.588, 29.627], [3.18, 3.672, 30.288], [3.182, 3.654, 27.007]]}, "run_times": ["r²SCAN+rVV10 relaxation of a strained layer in VASP, 2 runs (32 atoms): 1,120 to 1,514 s each on 16 vCPUs (AMD EPYC, Intel Xeon).", "r²SCAN and HSE06 levels of a strained layer in VASP, 2 runs (32 atoms): 2,459 to 2,783 s each on 16 vCPUs (AMD EPYC, Intel Xeon).", "r²SCAN levels of a strained layer, without and with spin–orbit coupling, in VASP, 2 runs (32 atoms): 1,022 to 1,025 s each on 16 vCPUs (AMD EPYC).", "r²SCAN relaxation of the superlattice in VASP, 2 runs (96 atoms): 1,241 to 2,055 s each on 60 vCPUs (AMD EPYC)."]}